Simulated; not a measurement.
{"subject": "4H-SiC with Bi on 2.78% of the Si sites (1.3×10²¹ cm⁻³)", "series": ["Dopants on 2.78% of the Si sites of 4H-SiC (1.3×10²¹ cm⁻³)", "Bi on Si in 4H-SiC"], "host": {"name": "4H-SiC", "space_group": "P6_3mc", "conventional_vectors_ang": {"a": [1.539, -2.665, 0.0], "b": [-3.078, 0.0, 0.0], "c": [0.0, 0.0, -10.077]}, "about": "Its lattice was relaxed beforehand in our DFT code, with r²SCAN.", "conduction_edge_at": "M", "valence_edge_at": "Γ"}, "cell": {"about": "One neutral dopant in a periodic cell with the undoped lattice, so the dopants form an ordered array, all of them substitutional, with no pairs, clusters or compensating defects. It doesn't show whether so much can be dissolved, or how much of it would be active in a real sample. In particular, one neutral dopant can't form a negative DX centre by taking another's electron.", "formula": "Si35C36Bi", "nearest_dopants_apart_ang": 9.2, "vectors_ang": [[9.233, 0.0, 0.0], [-4.617, 7.996, 0.0], [0.0, 0.0, 10.077]]}, "structure": {"method": "r²SCAN in VASP 6.6.1 (our patched build), on a k-mesh of 3×3×3, through Γ, with our own optimiser. PBEsol first relaxed 12 starts with no symmetry in a cell of 72 atoms: the dopant on each of the 2 distinct sites, and on the best one or two, with its neighbours moved out or in, with a bond broken in either of two ways, and shaken. r²SCAN then relaxed the lowest few there, each with the symmetry that it nearly had, and the best once more with no symmetry and a bond stretched. A form with less symmetry is taken only if it's lower by about 0.03 eV. In r²SCAN, a dopant whose valence differs from the replaced atom's began with a moment, and unless one is given lost it, or was lower without it. A hybrid's own relaxation, which wasn't run, might trap a carrier that this leaves free. On a k-mesh of 6×6×6, shifted off Γ, the best form's forces were large, so it was relaxed again there. The other forms' energies are from before that, on the first mesh.", "site": "Si 2a, beside 4 C (quasi-cubic)", "point_group": "3m", "keeps_the_site's_symmetry": true, "dopant's_move_ang": 0.03, "bonds_ang": ["C 2.164", "C 2.164", "C 2.164", "C 2.191"], "the_replaced_atom's_bonds_ang": ["C 1.883", "C 1.883", "C 1.883", "C 1.889"], "atoms_near_the_dopant_ang": ["Bi 0.000 0.000 0.000", "C 0.000 -2.026 -0.760", "C -1.755 1.013 -0.760", "C 1.755 1.013 -0.760", "C 0.000 0.000 2.191", "Si -1.563 2.704 -0.037", "Si 1.560 -2.706 -0.037", "Si 3.123 0.002 -0.037", "Si 1.563 2.704 -0.037", "Si -3.123 0.002 -0.037", "Si -1.560 -2.706 -0.037", "Si -1.569 -0.906 2.570", "Si 1.569 -0.906 2.570", "Si 0.000 1.812 2.570", "C 0.000 0.000 -3.146", "Si 0.000 -1.826 -2.605", "Si -1.581 0.913 -2.605", "Si 1.581 0.913 -2.605", "C -1.534 2.659 1.857", "C 1.535 -2.658 1.857", "C 3.069 -0.001 1.857", "C 1.534 2.659 1.857", "C -3.069 -0.001 1.857", "C -1.535 -2.658 1.857", "C 3.073 -1.774 -0.665", "C 0.000 3.549 -0.665", "C -3.073 -1.774 -0.665"], "other_forms": [{"energy_over_it_eV": 0.09, "site": "Si 2b, beside 4 C (hexagonal)", "point_group": "3m", "keeps_the_site's_symmetry": true, "dopant's_move_ang": 0.0, "bonds_ang": ["C 2.142", "C 2.142", "C 2.142", "C 2.154"]}], "notes": ["Another site or form lies close, and the other methods might prefer it."]}, "lattice_strain": {"method": "r²SCAN in VASP 6.6.1 (our patched build): the doped cell's stress, less the undoped cell's and corrected for the plane waves' cutoff and the forces left on its atoms, over the host's stiffness. This is the strain that would free the cell, to first order, averaged over the dopant's orientations. It includes the free carriers' own effect. The bands below are at the undoped lattice, and the gap's further change is the undoped host's under this strain, in r²SCAN.", "known_error": "Against measured lattices, for 17 dopants in Si, Ge, diamond, GaAs, GaSb and two oxides, the median error in the strain over the dopants' density was 0.25 Å³, or 9%, with every sign right, which passed our check. In those oxides, Nb's in SrTiO₃ was 1% too large, and Sn's in In₂O₃ 37% too small. It has no layered host.", "mean_linear_strain_percent": 0.658, "by_axis_percent": {"across c": 0.633, "along c": 0.707}, "linear_strain_over_the_dopants'_density_ang3": 4.89, "gap's_further_change_eV": -0.014}, "bands": {"method": "Each method is a self-consistent run in VASP 6.6.1 (our patched build) on the structure above, with a Gaussian smearing of 0.08 eV and no spin–orbit coupling. Our own script unfolds its orbitals by projecting them on the host's Bloch states. A doped cell's band edge is where most of the weight of the host's edge state has gone, so the dopant's own states may lie in the gap beyond it. Where the dopant splits degenerate states, an edge or valley is the mean of those that fold onto one k-point of the cell. Changes are from the same cell with no dopant, and an edge's own shift is against the mean potential at the cores of the host's atoms beyond the dopant's neighbours. A share on an atom is that of the weight within all the atoms' spheres. Carriers count as free where over half of their orbital (or 35%, if that gives a whole number of them) lies on the host's few states nearest the edge, or nearly all on its nearest dozen, and the edge itself holds some. Two filled orbitals that share one such state evenly count as one. The plane waves reach 430 eV, with the PAW files Bi_d_GW, C_GW and Si_GW. Levels are from the doped cell's valence edge, and their ranges are over the k-points that were run. The dopant's own are the states with over a quarter of their weight on it, within the energies that were looked at.", "known_error": "Which of a dopant's carriers are bound, and its own levels, weren't checked against measurements, and one dopant in a cell can't be a mixture of charge states. Mo on 6.25% of In₂O₃'s In sites has no free electrons here in HSE06, though measured Mo-doped films have 2 to 5×10²⁰ cm⁻³. In our tests on F in ZnO and Al in Si, a cutoff of 620 eV with finer grids moved the meta-GGAs' change of gap, Fermi level and mass by at most 1%. For Al in 54 atoms of Si, a finer k-mesh moved HSE06's by 3%, 1% and under 1%. The array's shape matters. For 147 dopants in two shapes of cell, scaled to one concentration, r²SCAN's change of gap differed by a median of 0.012 eV (28% of it), and for one in ten by over 0.04 eV, or more than its own size.", "HSE06, a screened hybrid": {"k_mesh": "2×2×2, shifted off Γ", "spin": "It was run without spin.", "outcome": "The dopant mixes so strongly with the host's conduction band that its electrons are neither clearly free nor clearly bound, so they are given no number, Fermi level or mass.", "undoped_gap_eV": 3.137, "gap_change_eV": -0.151, "conduction_edge": {"shift_eV": -0.173, "weight_kept_percent": 90, "on_the_dopant_percent": 15.0, "split_between": [{"shift_eV": -0.316, "weight_percent": 45}, {"shift_eV": -0.031, "weight_percent": 45}]}, "valence_edge": {"shift_eV": -0.023, "weight_kept_percent": 94, "on_the_dopant_percent": 2.0}}, "r²SCAN, a meta-GGA": {"k_mesh": "6×6×6, shifted off Γ", "spin": "It was started with a moment, and lost it.", "outcome": "The dopant mixes so strongly with the host's conduction band that its electrons are neither clearly free nor clearly bound, so they are given no number, Fermi level or mass.", "undoped_gap_eV": 2.605, "gap_change_eV": -0.123, "conduction_edge": {"shift_eV": -0.146, "weight_kept_percent": 90, "on_the_dopant_percent": 15.0, "split_between": [{"shift_eV": -0.27, "weight_percent": 49}, {"shift_eV": 0.0, "weight_percent": 41}]}, "valence_edge": {"shift_eV": -0.023, "weight_kept_percent": 95, "on_the_dopant_percent": 1.8}}, "TASK, a meta-GGA made for band gaps": {"k_mesh": "6×6×6, shifted off Γ", "spin": "It was started with a moment, and lost it.", "outcome": "The dopant mixes so strongly with the host's conduction band that its electrons are neither clearly free nor clearly bound, so they are given no number, Fermi level or mass.", "undoped_gap_eV": 2.955, "gap_change_eV": -0.137, "conduction_edge": {"shift_eV": -0.149, "weight_kept_percent": 91, "on_the_dopant_percent": 16.0, "split_between": [{"shift_eV": -0.344, "weight_percent": 44}, {"shift_eV": 0.031, "weight_percent": 47}]}, "valence_edge": {"shift_eV": -0.012, "weight_kept_percent": 94, "on_the_dopant_percent": 2.0}, "dopant's_own_levels": [{"shell": "s", "lies": "in the conduction band", "mean_eV": 2.96, "range_eV": [2.66, 3.37], "filled_percent": 47, "on_the_dopant_percent": 30}], "energies_looked_at_eV": [-1.0, 6.3]}, "LAK, a meta-GGA made for gaps and bonding": {"k_mesh": "6×6×6, shifted off Γ", "spin": "It was started with a moment, and lost it.", "outcome": "The dopant mixes so strongly with the host's conduction band that its electrons are neither clearly free nor clearly bound, so they are given no number, Fermi level or mass.", "undoped_gap_eV": 3.008, "gap_change_eV": -0.153, "conduction_edge": {"shift_eV": -0.161, "weight_kept_percent": 89, "on_the_dopant_percent": 15.0, "split_between": [{"shift_eV": -0.339, "weight_percent": 41}, {"shift_eV": -0.012, "weight_percent": 48}, {"shift_eV": 0.477, "weight_percent": 7}]}, "valence_edge": {"shift_eV": -0.008, "weight_kept_percent": 93, "on_the_dopant_percent": 2.3}, "dopant's_own_levels": [{"shell": "s", "lies": "in the conduction band", "mean_eV": 2.99, "range_eV": [2.73, 3.38], "filled_percent": 49, "on_the_dopant_percent": 30}], "energies_looked_at_eV": [-1.0, 6.4]}, "agreement": "At the undoped lattice the gap narrows in HSE06, r²SCAN, TASK and LAK."}, "run_times": ["PBEsol relaxation of a doped cell in VASP, 12 runs (72 atoms): 142 to 376 s each on 8 vCPUs (AMD EPYC, Intel Xeon).", "r²SCAN relaxation of a doped cell in VASP, 5 runs (72 atoms): 396 to 2,068 s each on 32 vCPUs (AMD EPYC, Intel Xeon).", "r²SCAN bands of the doped cell in VASP, 2 runs (72 atoms): 1,211 to 1,362 s each on 32 vCPUs (AMD EPYC).", "r²SCAN stress of the doped cell in VASP, 2 runs (72 atoms): 1,950 to 2,252 s each on 32 vCPUs (AMD EPYC).", "r²SCAN stress of the undoped cell in VASP (72 atoms): 927 s on 32 vCPUs (AMD EPYC).", "r²SCAN bands of the undoped cell in VASP (72 atoms): 363 s on 32 vCPUs (AMD EPYC).", "r²SCAN bands of the undoped cell with carriers in a uniform background in VASP (72 atoms): 500 s on 32 vCPUs (AMD EPYC).", "TASK bands of the doped cell in VASP (72 atoms): 1,340 s on 32 vCPUs (AMD EPYC).", "TASK bands of the undoped cell in VASP (72 atoms): 438 s on 32 vCPUs (AMD EPYC).", "LAK bands of the doped cell in VASP (72 atoms): 1,591 s on 32 vCPUs (Intel Xeon).", "LAK bands of the undoped cell in VASP (72 atoms): 534 s on 32 vCPUs (AMD EPYC).", "HSE06 bands of the doped cell in VASP (72 atoms): 2,028 s on 32 vCPUs (AMD EPYC).", "HSE06 bands of the undoped cell in VASP (72 atoms): 1,810 s on 32 vCPUs (AMD EPYC)."]}